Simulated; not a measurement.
{"material": "amorphous Al₀.₆Ta₀.₄O₁.₉ on monolayer WSe₂", "family": "amorphous insulators on monolayer channels", "design": {"channel": "WSe2", "host": "Al", "guest": "Ta", "share": 0.4, "nitrogen": 0}, "what": "one periodic stack of amorphous Al₀.₆Ta₀.₄O₁.₉ and monolayer WSe₂, with two interfaces", "formula": "Al26Ta18W12H8O88Se24", "method": "A stack is periodic, with one perfect trigonal prismatic sheet of 12 formula units between the two faces of a film of the insulator. The film was melted and quenched alone by the learned potential PET-MAD, with every mass set to 25 u, and four hydrogens on each face, which extra anions balance (two H₂O in an oxide). Restraints kept it within 21 Å, the anions apart, and each hydrogen on an anion near its face. That potential, with D3's dispersion, laid the sheet on the film and set the stack's height. Then r²SCAN+rVV10 relaxed its atoms for up to about eight steps at Γ, and r²SCAN at one other k-point lined up the sheet and the film's middle by the potentials at their atoms. The insulator's edges are medians over 6 cells of the glass alone, which PET-MAD quenched and r²SCAN relaxed. They are from PBE0 with 1/ε∞ of exact exchange, in one snapshot of PET-MAD's zero-point and 300 K vibrations. The sheet is cut from the 2H crystal, as r²SCAN+rVV10 relaxes that. Its edges are the free sheet's in HSE06, each moved as spin–orbit coupling moves r²SCAN's. The code is our DFT code, but for the crystal, the spin–orbit shifts and the glass's ε∞, which are VASP's.", "check_against_measurements": {"summary": "This method failed its check, against 20 barriers for holes by photoemission on MoS₂ and WS₂ of one or more layers. A change of insulator was 1.31 eV off (root mean square), where 0.5 was allowed and predicting no change gives 1.28. The values were 1.0 eV off, and the worst, one each of TiO₂ and ZnO, 2.5 eV. Three changes of channel on silica were 0.95 eV off, against 0.57. Six conduction edges by internal photoemission were from 0.4 eV too low to 1.4 eV too high. These figures are from before hydrogen was tethered to the anions in the melt. The channel's gap, which the barrier for electrons subtracts, is unchecked, as are the density, the permittivity and the bonds.", "properties": {}}, "caveats": ["The barriers rest on the dipoles of the film's faces, which the potential and the assumed amount of hydrogen set, and the standard errors leave that out. The potential feels no long-range field, and nothing keeps a film unpolarised. So a stack's barriers are for the film's middle, between faces whose own can differ by 2 eV. An insulator that is grown on a sheet may meet it quite differently, and its screening of the sheet's gap isn't included.", "A stack has a gap if r²SCAN gives it over 0.3 eV at its one k-point. The others are averaged in, and the mean is unsound if they are the majority.", "By our own rule, a cell is partly crystallised if its cations' strongest Bragg peak is over half a perfect crystal's. Glassy ones have 0.15 to 0.4 of it, and some lie between.", "The hybrid's gaps of these glasses can miss those of real films by about 2 eV either way. Silica's is 9.9 eV against a measured 8.9 (Afanas'ev and Stesmans, 2000).", "The quick quench leaves defects in some films, such as molecules of water, or silicon with under four anions."], "this_stack": {"electron_barrier_ev": 0.982, "hole_barrier_ev": 3.743, "r2scan_gap_at_one_k_point_ev": 1.541}, "mean_of_all_stacks": {"electron_barrier_ev": 0.874, "hole_barrier_ev": 3.851, "percent_with_a_gap": 100.0}, "partly_crystallised": false, "strongest_bragg_peak_of_the_cations": 0.281, "closest_pair_across_without_hydrogen": {"atoms": "Se–O", "angstrom": 3.05}, "hydrogens_on_no_anion": 0, "oxygens_with_two_or_more_hydrogens": 1, "quench_ps": 14.4, "structure_from_learned_potential": {"lattice_angstrom": [[11.424, 0.0, 0.0], [-5.712, 9.894, 0.0], [0.0, 0.0, 26.254]], "sites_fractional": [["W", 0.1876, 0.6565, 0.0718], ["Se", 0.8546, 0.3234, 0.0092], ["Se", 0.8537, 0.3227, 0.1355], ["W", 0.3535, 0.9892, 0.0717], ["Se", 0.0205, 0.655, 0.0085], ["Se", 0.0211, 0.6573, 0.1353], ["W", 0.1884, 0.1563, 0.0719], ["Se", 0.8526, 0.8218, 0.0087], ["Se", 0.8527, 0.8215, 0.1331], ["W", 0.3535, 0.4896, 0.0716], ["Se", 0.0215, 0.1563, 0.0092], ["Se", 0.0201, 0.1553, 0.135], ["W", 0.5198, 0.8227, 0.0715], ["Se", 0.1865, 0.489, 0.0083], ["Se", 0.1873, 0.4899, 0.1353], ["W", 0.5199, 0.3233, 0.0719], ["Se", 0.1884, 0.9902, 0.0082], ["Se", 0.1869, 0.9893, 0.1351], ["W", 0.6845, 0.6544, 0.0714], ["Se", 0.3541, 0.3231, 0.0083], ["Se", 0.3535, 0.3233, 0.1352], ["W", 0.8526, 0.9896, 0.0714], ["Se", 0.5195, 0.6556, 0.0079], ["Se", 0.5196, 0.6562, 0.1351], ["W", 0.6876, 0.1562, 0.072], ["Se", 0.3535, 0.8229, 0.0081], ["Se", 0.354, 0.8233, 0.1352], ["W", 0.8543, 0.4896, 0.0723], ["Se", 0.5213, 0.1568, 0.0087], ["Se", 0.52, 0.1563, 0.135], ["W", 0.0219, 0.823, 0.0713], ["Se", 0.6879, 0.4888, 0.0089], ["Se", 0.6864, 0.4897, 0.1352], ["W", 0.0206, 0.3233, 0.0721], ["Se", 0.6871, 0.99, 0.0081], ["Se", 0.6866, 0.9889, 0.135], ["O", 0.4624, 0.2641, 0.7939], ["Al", 0.5309, 0.1571, 0.8119], ["O", 0.0101, 0.0973, 0.811], ["O", 0.6281, 0.2384, 0.3972], ["Al", 0.5356, 0.557, 0.3475], ["O", 0.7657, 0.9849, 0.7706], ["Ta", 0.8502, 0.3071, 0.7476], ["Ta", 0.3591, 0.8678, 0.3304], ["O", 0.9286, 0.9055, 0.2476], ["O", 0.7763, 0.3655, 0.8961], ["O", 0.4797, 0.6396, 0.3913], ["O", 0.7963, 0.4609, 0.5538], ["O", 0.778, 0.7438, 0.6168], ["O", 0.8122, 0.6258, 0.4546], ["Al", 0.6229, 0.3741, 0.5443], ["Al", 0.2351, 0.8278, 0.4381], ["Al", 0.1915, 0.887, 0.5635], ["O", 0.1843, 0.7243, 0.7512], ["Ta", 0.6687, 0.9497, 0.8296], ["O", 0.2743, 0.5574, 0.7762], ["O", 0.6414, 0.6682, 0.5198], ["O", 0.5774, 0.4376, 0.896], ["O", 0.058, 0.3452, 0.7364], ["O", 0.9212, 0.7594, 0.3258], ["Ta", 0.5833, 0.4393, 0.7738], ["Al", 0.7468, 0.4906, 0.8768], ["Al", 0.1391, 0.5471, 0.7429], ["O", 0.8996, 0.5435, 0.3823], ["O", 0.7437, 0.5075, 0.8103], ["O", 0.5305, 0.8951, 0.5473], ["Al", 0.3364, 0.6422, 0.4138], ["O", 0.4802, 0.1826, 0.8798], ["Ta", 0.0691, 0.2848, 0.4472], ["O", 0.3747, 0.7764, 0.4572], ["O", 0.9639, 0.0921, 0.6978], ["O", 0.5613, 0.4426, 0.5887], ["O", 0.2467, 0.7935, 0.5979], ["O", 0.3575, 0.9586, 0.396], ["O", 0.0153, 0.8139, 0.557], ["O", 0.2227, 0.7749, 0.2809], ["Ta", 0.0435, 0.5045, 0.3756], ["Al", 0.8109, 0.251, 0.8702], ["O", 0.2016, 0.5524, 0.6781], ["O", 0.5173, 0.783, 0.8234], ["O", 0.5961, 0.4583, 0.7033], ["O", 0.5802, 0.3862, 0.4806], ["Al", 0.4838, 0.4112, 0.6518], ["Ta", 0.7026, 0.4372, 0.4293], ["O", 0.0362, 0.6345, 0.491], ["Al", 0.6369, 0.6247, 0.582], ["O", 0.8792, 0.8254, 0.8109], ["Al", 0.9511, 0.0412, 0.5066], ["O", 0.0515, 0.9416, 0.6464], ["O", 0.7111, 0.9298, 0.6475], ["O", 0.8144, 0.2085, 0.6832], ["O", 0.5436, 0.6144, 0.6379], ["O", 0.8085, 0.9506, 0.3325], ["O", 0.1427, 0.2453, 0.384], ["Ta", 0.6584, 0.8475, 0.3724], ["O", 0.9375, 0.3094, 0.396], ["O", 0.7862, 0.9541, 0.8774], ["O", 0.8036, 0.3537, 0.4662], ["O", 0.2738, 0.0388, 0.5973], ["O", 0.803, 0.8084, 0.7163], ["O", 0.0134, 0.9649, 0.907], ["O", 0.9183, 0.0123, 0.572], ["O", 0.7679, 0.7626, 0.3984], ["O", 0.3053, 0.9697, 0.7009], ["O", 0.1331, 0.8449, 0.8362], ["O", 0.0385, 0.3777, 0.4994], ["Ta", 0.8473, 0.1072, 0.6337], ["Al", 0.4482, 0.1325, 0.6104], ["O", 0.3862, 0.4288, 0.3178], ["O", 0.8933, 0.2744, 0.8122], ["O", 0.2156, 0.1958, 0.7099], ["Al", 0.4265, 0.8501, 0.6007], ["O", 0.2143, 0.8917, 0.4971], ["Ta", 0.2202, 0.0561, 0.6733], ["Ta", 0.1374, 0.2981, 0.6861], ["Al", 0.8204, 0.8244, 0.2981], ["O", 0.6459, 0.1009, 0.8496], ["Ta", 0.9258, 0.96, 0.75], ["O", 0.6466, 0.7043, 0.3117], ["O", 0.5096, 0.7087, 0.7151], ["Al", 0.3913, 0.5997, 0.6684], ["O", 0.9113, 0.2064, 0.9069], ["O", 0.9131, 0.8805, 0.483], ["O", 0.6181, 0.4786, 0.3769], ["O", 0.0451, 0.2566, 0.625], ["Al", 0.1953, 0.6259, 0.6199], ["O", 0.6222, 0.0705, 0.4833], ["Ta", 0.2596, 0.2528, 0.3347], ["O", 0.3297, 0.4206, 0.6659], ["O", 0.0689, 0.5004, 0.3106], ["O", 0.5105, 0.542, 0.796], ["O", 0.6701, 0.2501, 0.7665], ["Al", 0.4453, 0.6479, 0.7788], ["Ta", 0.9538, 0.4762, 0.527], ["Ta", 0.9949, 0.1149, 0.8793], ["O", 0.782, 0.1566, 0.5765], ["O", 0.4543, 0.0466, 0.3103], ["Ta", 0.23, 0.8927, 0.7697], ["O", 0.3636, 0.196, 0.3671], ["Al", 0.7401, 0.7504, 0.468], ["O", 0.8702, 0.6537, 0.8982], ["O", 0.1772, 0.2486, 0.8943], ["Al", 0.6162, 0.0823, 0.556], ["Ta", 0.752, 0.1758, 0.431], ["Ta", 0.9721, 0.8162, 0.8645], ["O", 0.4889, 0.8205, 0.3336], ["O", 0.4141, 0.2278, 0.6531], ["O", 0.4028, 0.9905, 0.797], ["O", 0.5095, 0.0205, 0.6183], ["O", 0.0646, 0.805, 0.4204], ["O", 0.0543, 0.5198, 0.5861], ["O", 0.1005, 0.954, 0.7451], ["O", 0.5554, 0.2026, 0.5574], ["O", 0.9561, 0.491, 0.7404], ["Al", 0.9012, 0.7102, 0.3924], ["Al", 0.468, 0.1275, 0.3702], ["Al", 0.5381, 0.8827, 0.4822], ["O", 0.2216, 0.7003, 0.3828], ["O", 0.3734, 0.6827, 0.6143], ["O", 0.6715, 0.029, 0.3865], ["Al", 0.932, 0.8738, 0.5976], ["O", 0.6527, 0.8491, 0.4503], ["O", 0.1647, 0.1422, 0.2799], ["Al", 0.0154, 0.791, 0.4881], ["O", 0.8814, 0.1233, 0.4624], ["O", 0.1126, 0.1784, 0.4873], ["O", 0.1889, 0.4816, 0.418], ["Al", 0.6719, 0.7656, 0.672], ["H", 0.166, 0.676, 0.2815], ["H", 0.0815, 0.0626, 0.2671], ["H", 0.9962, 0.7697, 0.3057], ["H", 0.9012, 0.9079, 0.2132], ["H", 0.5062, 0.2808, 0.8864], ["H", 0.2535, 0.2644, 0.8738], ["H", 0.5164, 0.1572, 0.9082], ["H", 0.5353, 0.4848, 0.8814]]}, "structure_after_r2scan": {"lattice_angstrom": [[11.424, 0.0, 0.0], [-5.712, 9.894, 0.0], [0.0, 0.0, 26.254]], "sites_fractional": [["W", 0.1889, 0.6202, 0.072], ["Se", 0.8553, 0.2887, 0.0093], ["Se", 0.8557, 0.2873, 0.1363], ["W", 0.355, 0.9535, 0.0719], ["Se", 0.0218, 0.6194, 0.0083], ["Se", 0.0233, 0.6218, 0.1358], ["W", 0.1894, 0.1202, 0.0715], ["Se", 0.8545, 0.7866, 0.0083], ["Se", 0.8548, 0.7857, 0.1342], ["W", 0.3549, 0.4535, 0.0716], ["Se", 0.0218, 0.1213, 0.0087], ["Se", 0.0227, 0.1206, 0.1351], ["W", 0.5223, 0.7873, 0.0718], ["Se", 0.188, 0.4535, 0.008], ["Se", 0.1892, 0.454, 0.1357], ["W", 0.5224, 0.2877, 0.072], ["Se", 0.1894, 0.9536, 0.0077], ["Se", 0.1887, 0.9539, 0.1355], ["W", 0.6873, 0.6192, 0.0717], ["Se", 0.3563, 0.2873, 0.0079], ["Se", 0.355, 0.287, 0.1353], ["W", 0.8547, 0.9539, 0.0716], ["Se", 0.5217, 0.6203, 0.0078], ["Se", 0.5213, 0.62, 0.1354], ["W", 0.6895, 0.1207, 0.0725], ["Se", 0.3552, 0.7868, 0.0082], ["Se", 0.3558, 0.7872, 0.1355], ["W", 0.8556, 0.4543, 0.0728], ["Se", 0.5231, 0.1207, 0.0087], ["Se", 0.5217, 0.1204, 0.1356], ["W", 0.0231, 0.7874, 0.0715], ["Se", 0.6902, 0.4538, 0.0088], ["Se", 0.6879, 0.4538, 0.136], ["W", 0.022, 0.288, 0.0721], ["Se", 0.6886, 0.9546, 0.0081], ["Se", 0.6887, 0.9533, 0.1358], ["O", 0.4583, 0.2646, 0.7939], ["Al", 0.5315, 0.1609, 0.812], ["O", 0.0127, 0.1038, 0.8111], ["O", 0.6257, 0.2494, 0.3969], ["Al", 0.5306, 0.5677, 0.3476], ["O", 0.767, 0.989, 0.7712], ["Ta", 0.8504, 0.3185, 0.7486], ["Ta", 0.3542, 0.8773, 0.3295], ["O", 0.9186, 0.921, 0.2469], ["O", 0.7759, 0.3671, 0.8968], ["O", 0.4777, 0.6496, 0.3929], ["O", 0.795, 0.4702, 0.5532], ["O", 0.7793, 0.7529, 0.6172], ["O", 0.8104, 0.6371, 0.4547], ["Al", 0.6216, 0.3843, 0.5443], ["Al", 0.2331, 0.8407, 0.4374], ["Al", 0.1905, 0.8981, 0.5633], ["O", 0.1926, 0.7337, 0.7433], ["Ta", 0.6697, 0.9525, 0.8304], ["O", 0.2801, 0.5651, 0.7709], ["O", 0.6426, 0.6801, 0.5207], ["O", 0.5788, 0.4404, 0.8965], ["O", 0.0536, 0.3511, 0.7375], ["O", 0.9148, 0.7701, 0.3252], ["Ta", 0.5823, 0.4397, 0.7746], ["Al", 0.7482, 0.4939, 0.8777], ["Al", 0.1387, 0.5533, 0.7418], ["O", 0.8953, 0.5539, 0.382], ["O", 0.743, 0.5098, 0.8109], ["O", 0.5252, 0.9061, 0.548], ["Al", 0.3337, 0.6549, 0.4134], ["O", 0.4831, 0.1855, 0.8798], ["Ta", 0.0682, 0.2954, 0.4472], ["O", 0.374, 0.7907, 0.4564], ["O", 0.9608, 0.1007, 0.6973], ["O", 0.5621, 0.4538, 0.589], ["O", 0.2464, 0.8042, 0.5974], ["O", 0.3526, 0.9702, 0.3946], ["O", 0.0141, 0.8229, 0.5567], ["O", 0.2154, 0.7858, 0.2809], ["Ta", 0.0403, 0.5154, 0.3765], ["Al", 0.8123, 0.2537, 0.8713], ["O", 0.1916, 0.5435, 0.676], ["O", 0.5178, 0.7847, 0.8254], ["O", 0.5966, 0.4668, 0.7041], ["O", 0.5782, 0.3982, 0.4808], ["Al", 0.4856, 0.4223, 0.6526], ["Ta", 0.6999, 0.4489, 0.4293], ["O", 0.0336, 0.6438, 0.49], ["Al", 0.6379, 0.6356, 0.5828], ["O", 0.8849, 0.8312, 0.8086], ["Al", 0.949, 0.0522, 0.5073], ["O", 0.0524, 0.9533, 0.6457], ["O", 0.7105, 0.9389, 0.6481], ["O", 0.8116, 0.218, 0.6837], ["O", 0.5444, 0.6264, 0.6379], ["O", 0.8059, 0.9606, 0.3343], ["O", 0.1431, 0.2573, 0.3845], ["Ta", 0.6557, 0.858, 0.3736], ["O", 0.9358, 0.3192, 0.3966], ["O", 0.7887, 0.9551, 0.8765], ["O", 0.8007, 0.3649, 0.4652], ["O", 0.2741, 0.0503, 0.5964], ["O", 0.8088, 0.819, 0.7154], ["O", 0.0194, 0.9652, 0.9049], ["O", 0.9164, 0.0209, 0.5725], ["O", 0.7661, 0.7742, 0.3992], ["O", 0.3112, 0.9857, 0.6988], ["O", 0.1358, 0.8442, 0.8314], ["O", 0.036, 0.3884, 0.4994], ["Ta", 0.8466, 0.1169, 0.6354], ["Al", 0.447, 0.1444, 0.6107], ["O", 0.3814, 0.4423, 0.3179], ["O", 0.8927, 0.284, 0.8125], ["O", 0.213, 0.2094, 0.7091], ["Al", 0.4267, 0.8657, 0.6033], ["O", 0.2118, 0.902, 0.4966], ["Ta", 0.2193, 0.069, 0.6739], ["Ta", 0.1389, 0.316, 0.6855], ["Al", 0.8145, 0.8363, 0.2971], ["O", 0.6483, 0.1053, 0.8491], ["Ta", 0.9287, 0.9702, 0.7502], ["O", 0.6419, 0.7167, 0.313], ["O", 0.5177, 0.7175, 0.7174], ["Al", 0.3952, 0.6101, 0.6717], ["O", 0.9136, 0.2065, 0.9059], ["O", 0.9129, 0.8927, 0.483], ["O", 0.6156, 0.4912, 0.3768], ["O", 0.0445, 0.2664, 0.625], ["Al", 0.1962, 0.6382, 0.6219], ["O", 0.624, 0.0825, 0.4842], ["Ta", 0.2566, 0.2647, 0.3334], ["O", 0.3336, 0.4327, 0.6658], ["O", 0.0669, 0.5086, 0.312], ["O", 0.5085, 0.5414, 0.7971], ["O", 0.669, 0.2603, 0.7667], ["Al", 0.4504, 0.6527, 0.7801], ["Ta", 0.9544, 0.4879, 0.5275], ["Ta", 0.0002, 0.117, 0.88], ["O", 0.7825, 0.1678, 0.5771], ["O", 0.4545, 0.0557, 0.31], ["Ta", 0.2351, 0.899, 0.7666], ["O", 0.3633, 0.2083, 0.3642], ["Al", 0.7397, 0.7625, 0.4685], ["O", 0.8755, 0.657, 0.8966], ["O", 0.1815, 0.2522, 0.8939], ["Al", 0.6164, 0.0943, 0.5574], ["Ta", 0.7494, 0.1868, 0.431], ["Ta", 0.9765, 0.8175, 0.8621], ["O", 0.4817, 0.8275, 0.3362], ["O", 0.4131, 0.24, 0.6527], ["O", 0.407, 0.9942, 0.7947], ["O", 0.5123, 0.0362, 0.6194], ["O", 0.0615, 0.8155, 0.42], ["O", 0.0576, 0.5364, 0.5857], ["O", 0.1087, 0.9673, 0.7435], ["O", 0.5536, 0.2128, 0.557], ["O", 0.9579, 0.5029, 0.7416], ["Al", 0.8979, 0.7214, 0.3918], ["Al", 0.4663, 0.1386, 0.3688], ["Al", 0.5362, 0.8949, 0.483], ["O", 0.2177, 0.7114, 0.3831], ["O", 0.376, 0.7033, 0.6221], ["O", 0.6664, 0.0386, 0.387], ["Al", 0.932, 0.8837, 0.5978], ["O", 0.6508, 0.8603, 0.4515], ["O", 0.1599, 0.1562, 0.2788], ["Al", 0.0133, 0.8012, 0.4878], ["O", 0.8802, 0.1344, 0.462], ["O", 0.1095, 0.19, 0.4884], ["O", 0.1864, 0.494, 0.4188], ["Al", 0.6743, 0.7754, 0.673], ["H", 0.1628, 0.6875, 0.2776], ["H", 0.0766, 0.0801, 0.2646], ["H", 0.987, 0.7769, 0.3041], ["H", 0.8987, 0.9122, 0.2112], ["H", 0.5065, 0.2826, 0.887], ["H", 0.2609, 0.2678, 0.8754], ["H", 0.5222, 0.1607, 0.9076], ["H", 0.5353, 0.4886, 0.8842]]}, "definitions": "The barrier for holes is the channel's valence edge less the insulator's, and that for electrons is the insulator's conduction edge less the channel's. By our own rule, the glass's valence edge passes over one filled level for every 20 anions, which in oxides usually puts it 0.2 to 0.7 eV under the highest, and with nitrogen can put it further. Its conduction edge passes over up to as many empty levels that are spread over fewer than ten atoms.", "run_times": ["r²SCAN and HSE06 on the channel in our DFT code, 2 runs (3 to 12 atoms): 24 to 45 s each on 16 vCPUs (AMD EPYC, Intel Xeon).", "melt, quench and vibrations of the glass with PET-MAD, 6 runs (110 atoms): 2,132 to 2,252 s each on 4 vCPUs (AMD EPYC).", "r²SCAN relaxation of the glass in our DFT code, 6 runs (110 atoms): 205 to 323 s each on 16 vCPUs (AMD EPYC, Intel Xeon).", "levels of the glass in our DFT code, once with HSE06 and twice with dielectric-dependent PBE0, 6 runs (110 atoms): 183 to 778 s each on 16 vCPUs (AMD EPYC, Intel Xeon).", "melt and quench of the film with PET-MAD, 16 runs (140 atoms): 968 to 2,696 s each on 4 vCPUs (AMD EPYC, Intel Xeon).", "relaxation of the sheet on the film with PET-MAD and D3, 16 runs (176 atoms): 265 to 704 s each on 4 vCPUs (AMD EPYC, Intel Xeon).", "r²SCAN+rVV10 relaxation of the stack in our DFT code, 16 runs (176 atoms): 73 to 151 s each on 16 vCPUs (AMD EPYC, Intel Xeon)."]}